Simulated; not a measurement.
{"series": "one dangling bond's passivants (at H122, a dangling bond on Si, backed by two Si and one O) in a stack of HfO₂ on Si(001), by the passivant", "what_changes": "the passivant", "about": "These values are gathered from the members' own records, and the series may have further members that aren't given here. A pair of members is compared in the methods that have both. The methods disagree on it if two put it in opposite orders, each by more than any stated margin, and it's otherwise too close to tell if one is within that margin. Signs are counted likewise. A percentage is null where the mean size is within the margin. Agreement between methods doesn't show that they're right.", "quantities": [{"quantity": "the energy that passivation takes up, in eV, with atoms exchanged with their elements and the Fermi level at mid-gap in Si", "methods_and_checks": ["Plane-wave PAW DFT, with waves that fade out about a cutoff of 510 eV and end at 561, the one k-point (¼, ¼, ¼) and 0.01 eV of Gaussian smearing. The meta-GGA r²SCAN and the screened hybrid HSE06 each relaxed all the atoms, at a fixed lattice. The learned potential PET-MAD proposed the forms. Each defect is in its lowest held charge, and a group such as OH is whole unless a note says otherwise. A layer's band edges are calculated apart, in the same functional on a k-mesh, and lined up by the potential at its inner atoms. They are the bulk material's, and lack a thin layer's confinement, though a monolayer's are those of the lone sheet. A crystal's have r²SCAN's shift from spin–orbit coupling, which nothing else has, and a glass's lie in the tails of its bands. Against 10 measured activation energies of H₂'s reaction with dangling bonds and of the H's loss, with zero-point terms, HSE06 was 0.35 eV off on average (16% of their size). That missed our marks, but beat predicting no change between like cases. The others' mean misses were: HISS 0.36 eV (17%), r²SCAN 0.39 eV (18%). At the Si and Ge of a channel, its barriers counted from H₂ in the gas were on average 0.33 eV too low (21%), and its energies to free an H atom 0.48 eV too high (18%). Some of the measured barriers count from H₂ dissolved in the oxide, which could move that first error by 0.1 eV (6%) either way. Those are all in Si, SiGe, SiC or SiO₂, and no other material's, passivant's or step's energy was checked. r²SCAN's anharmonic X–H stretches were on average 2.6% from 12 measured ones, some of them on free surfaces. That failed our check, as it did no better between like cases than predicting no change. Against 10 measured levels of dangling bonds at Si and SiC under SiO₂, HSE06 was 0.58 eV off on average (28% of the gap). That failed our check, as it did no better between like cases than predicting no change. On Si its +1/0 levels were on average 0.31 eV too low (28%), and its 0/−1 levels 0.13 eV too high (12%). On SiC those of a C adatom over a second-layer C, which may not be the measured centre, were 2.01 eV too high (62%). Against 46 measured levels of main-group defects in bulk crystals, placed in the middle of such stacks' channels, HSE06 gave a value for 43, and was 0.13 eV off on average (7% of the gap). That missed our marks, but beat predicting no change between like cases. Against 24 measured levels of transition metals placed likewise, HSE06 was 0.18 eV off on average (13% of the gap). That passed our check. Against 9 measured levels in insulators, which are less surely assigned, HSE06 gave a value for 7, and was 0.54 eV off on average (8% of the insulator's calculated gap), mostly too low. That missed our marks, but beat predicting no change between like cases. Against 36 measured valence offsets at insulators, HSE06 was 0.73 eV off on average (36% of their size), mostly too low. That missed our marks, but beat predicting no change between like cases. HSE06's isotropic hyperfine couplings were a median of 22% from 9 measured ones. That missed our marks, but beat predicting no change between like cases. For HfO₂ on Si(001), the HSE06 barrier for holes from Si into amorphous HfO₂, as a mean over its interfaces, is 0.20 eV (8%) under the median of 6 laboratories' measurements, which span 0.6 eV. For HfO₂ on Si(001), the HSE06 barrier for electrons from the valence edge of Si into amorphous HfO₂, as a mean over its interfaces, is 0.07 eV (2%) under one laboratory's measurement. "], "members": [{"member": "As in place of the Si", "HSE06": -0.11, "HISS": -0.11, "r²SCAN": -0.05}, {"member": "B in place of the Si", "HSE06": -0.44, "HISS": -0.38, "r²SCAN": -0.35}, {"member": "Cl", "note": "The stack was built round an H atom at this site, so a larger passivant may have less room than one that was there as the insulator grew.", "HSE06": -2.75, "HISS": -2.95, "r²SCAN": -2.92}, {"member": "F", "note": "The stack was built round an H atom at this site, so a larger passivant may have less room than one that was there as the insulator grew.", "HSE06": -5.38, "HISS": -5.65, "r²SCAN": -5.47}, {"member": "H", "HSE06": -1.31, "HISS": -1.39, "r²SCAN": -1.27}, {"member": "NH₂", "note": "The stack was built round an H atom at this site, so a larger passivant may have less room than one that was there as the insulator grew. In HSE06 the passivant isn't only a cap, as it also bonds to other atoms: in charge 0, Hf179. Such a charge's energies aren't those of one bond.", "HSE06": -2.71, "HISS": -2.96, "r²SCAN": -2.79}, {"member": "O", "note": "At mid-gap HSE06 has the charge 0 when bare, and −1 with the passivant. The stack was built round an H atom at this site, so a larger passivant may have less room than one that was there as the insulator grew. In HSE06 the passivant isn't only a cap, as it also bonds to other atoms: in charge −1, Hf179. Such a charge's energies aren't those of one bond.", "HSE06": -4.32, "HISS": -4.52, "r²SCAN": -4.52}, {"member": "OH", "note": "The stack was built round an H atom at this site, so a larger passivant may have less room than one that was there as the insulator grew.", "HSE06": -4.83, "HISS": -5.11, "r²SCAN": -4.88}, {"member": "P in place of the Si", "HSE06": -0.47, "HISS": -0.46, "r²SCAN": -0.38}, {"member": "SH", "note": "The stack was built round an H atom at this site, so a larger passivant may have less room than one that was there as the insulator grew. In HSE06 the passivant isn't only a cap, as it also bonds to other atoms: in charge 0, Hf179. Such a charge's energies aren't those of one bond.", "HSE06": -1.86, "HISS": -2.08, "r²SCAN": -1.89}, {"member": "Sb in place of the Si", "HSE06": 0.12, "HISS": 0.12, "r²SCAN": 0.09}], "agreement": {"margin": 0.05, "all methods": {"on_each_member's_sign": {"agree": 10, "disagree": 0, "too_close_to_tell": 1}, "on_each_pair's_order": {"agree": 53, "disagree": 0, "too_close_to_tell": 2}}, "HISS against HSE06": {"on_each_member's_sign": {"agree": 11, "disagree": 0}, "on_each_pair's_order": {"agree": 53, "disagree": 0, "too_close_to_tell": 2}, "mean_difference": -0.13, "mean_absolute_difference_as_percent_of_the_mean_size": 6.5, "mean_absolute_difference_in_changes_between_members_as_percent_of_their_mean_size": 6.5}, "r²SCAN against HSE06": {"on_each_member's_sign": {"agree": 10, "disagree": 0, "too_close_to_tell": 1}, "on_each_pair's_order": {"agree": 53, "disagree": 0, "too_close_to_tell": 2}, "mean_difference": -0.0336, "mean_absolute_difference_as_percent_of_the_mean_size": 3.8, "mean_absolute_difference_in_changes_between_members_as_percent_of_their_mean_size": 5.0}}}, {"quantity": "the binding energy against the free atoms or radicals, in eV, with the Fermi level at mid-gap in Si", "methods_and_checks": ["Plane-wave PAW DFT, with waves that fade out about a cutoff of 510 eV and end at 561, the one k-point (¼, ¼, ¼) and 0.01 eV of Gaussian smearing. The meta-GGA r²SCAN and the screened hybrid HSE06 each relaxed all the atoms, at a fixed lattice. The learned potential PET-MAD proposed the forms. Each defect is in its lowest held charge, and a group such as OH is whole unless a note says otherwise. A layer's band edges are calculated apart, in the same functional on a k-mesh, and lined up by the potential at its inner atoms. They are the bulk material's, and lack a thin layer's confinement, though a monolayer's are those of the lone sheet. A crystal's have r²SCAN's shift from spin–orbit coupling, which nothing else has, and a glass's lie in the tails of its bands. Against 10 measured activation energies of H₂'s reaction with dangling bonds and of the H's loss, with zero-point terms, HSE06 was 0.35 eV off on average (16% of their size). That missed our marks, but beat predicting no change between like cases. The others' mean misses were: HISS 0.36 eV (17%), r²SCAN 0.39 eV (18%). At the Si and Ge of a channel, its barriers counted from H₂ in the gas were on average 0.33 eV too low (21%), and its energies to free an H atom 0.48 eV too high (18%). Some of the measured barriers count from H₂ dissolved in the oxide, which could move that first error by 0.1 eV (6%) either way. Those are all in Si, SiGe, SiC or SiO₂, and no other material's, passivant's or step's energy was checked. r²SCAN's anharmonic X–H stretches were on average 2.6% from 12 measured ones, some of them on free surfaces. That failed our check, as it did no better between like cases than predicting no change. Against 10 measured levels of dangling bonds at Si and SiC under SiO₂, HSE06 was 0.58 eV off on average (28% of the gap). That failed our check, as it did no better between like cases than predicting no change. On Si its +1/0 levels were on average 0.31 eV too low (28%), and its 0/−1 levels 0.13 eV too high (12%). On SiC those of a C adatom over a second-layer C, which may not be the measured centre, were 2.01 eV too high (62%). Against 46 measured levels of main-group defects in bulk crystals, placed in the middle of such stacks' channels, HSE06 gave a value for 43, and was 0.13 eV off on average (7% of the gap). That missed our marks, but beat predicting no change between like cases. Against 24 measured levels of transition metals placed likewise, HSE06 was 0.18 eV off on average (13% of the gap). That passed our check. Against 9 measured levels in insulators, which are less surely assigned, HSE06 gave a value for 7, and was 0.54 eV off on average (8% of the insulator's calculated gap), mostly too low. That missed our marks, but beat predicting no change between like cases. Against 36 measured valence offsets at insulators, HSE06 was 0.73 eV off on average (36% of their size), mostly too low. That missed our marks, but beat predicting no change between like cases. HSE06's isotropic hyperfine couplings were a median of 22% from 9 measured ones. That missed our marks, but beat predicting no change between like cases. For HfO₂ on Si(001), the HSE06 barrier for holes from Si into amorphous HfO₂, as a mean over its interfaces, is 0.20 eV (8%) under the median of 6 laboratories' measurements, which span 0.6 eV. For HfO₂ on Si(001), the HSE06 barrier for electrons from the valence edge of Si into amorphous HfO₂, as a mean over its interfaces, is 0.07 eV (2%) under one laboratory's measurement. "], "members": [{"member": "Cl", "note": "The stack was built round an H atom at this site, so a larger passivant may have less room than one that was there as the insulator grew.", "HSE06": 4.06, "HISS": 4.15, "r²SCAN": 4.22}, {"member": "F", "note": "The stack was built round an H atom at this site, so a larger passivant may have less room than one that was there as the insulator grew.", "HSE06": 6.16, "HISS": 6.29, "r²SCAN": 6.32}, {"member": "H", "HSE06": 3.57, "HISS": 3.65, "r²SCAN": 3.61}, {"member": "NH₂", "note": "The stack was built round an H atom at this site, so a larger passivant may have less room than one that was there as the insulator grew. In HSE06 the passivant isn't only a cap, as it also bonds to other atoms: in charge 0, Hf179. Such a charge's energies aren't those of one bond.", "HSE06": 4.19, "HISS": 4.31, "r²SCAN": 4.27}, {"member": "O", "note": "At mid-gap HSE06 has the charge 0 when bare, and −1 with the passivant. The stack was built round an H atom at this site, so a larger passivant may have less room than one that was there as the insulator grew. In HSE06 the passivant isn't only a cap, as it also bonds to other atoms: in charge −1, Hf179. Such a charge's energies aren't those of one bond.", "HSE06": 7.03, "HISS": 7.05, "r²SCAN": 7.35}, {"member": "OH", "note": "The stack was built round an H atom at this site, so a larger passivant may have less room than one that was there as the insulator grew.", "HSE06": 5.22, "HISS": 5.34, "r²SCAN": 5.33}, {"member": "SH", "note": "The stack was built round an H atom at this site, so a larger passivant may have less room than one that was there as the insulator grew. In HSE06 the passivant isn't only a cap, as it also bonds to other atoms: in charge 0, Hf179. Such a charge's energies aren't those of one bond.", "HSE06": 3.2, "HISS": 3.32, "r²SCAN": 3.33}], "agreement": {"margin": 0.05, "all methods": {"on_each_member's_sign": {"agree": 7, "disagree": 0}, "on_each_pair's_order": {"agree": 20, "disagree": 0, "too_close_to_tell": 1}}, "HISS against HSE06": {"on_each_member's_sign": {"agree": 7, "disagree": 0}, "on_each_pair's_order": {"agree": 21, "disagree": 0}, "mean_difference": 0.0971, "mean_absolute_difference_as_percent_of_the_mean_size": 2.0, "mean_absolute_difference_in_changes_between_members_as_percent_of_their_mean_size": 2.5}, "r²SCAN against HSE06": {"on_each_member's_sign": {"agree": 7, "disagree": 0}, "on_each_pair's_order": {"agree": 20, "disagree": 0, "too_close_to_tell": 1}, "mean_difference": 0.143, "mean_absolute_difference_as_percent_of_the_mean_size": 3.0, "mean_absolute_difference_in_changes_between_members_as_percent_of_their_mean_size": 5.9}}}]}